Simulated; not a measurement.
{"formula": "RbHgSbSe3", "space_group": "P2_1/c", "property": "spin–orbit splittings at the band edges", "method": {"name": "r²SCAN with spin–orbit coupling", "program": "dft", "known_error": "In our tests on 11 semiconductors with no atom heavier than tellurium, r²SCAN's split-off energies were typically 5% under the measured ones (in Carrier and Wei, arXiv:cond-mat/0403409), while its gaps are usually too narrow, and its spin splittings have had only one test against measurement (Sakano et al., arXiv:1205.3005)."}, "notes": ["The bands, and so the gap, were made self-consistent with spin–orbit coupling, with no atom moved.", "The crystal has an inversion, which with time reversal keeps every level twofold, so no band's spins are split.", "Coordinates of k are in the reciprocal axes of the conventional cell.", "The remaining notes are on the crystal's structure and ground state.", "The gap in r²SCAN+rVV10 is typically 20 to 30% too narrow, by our tests."], "structure": {"cell": {"a": 7.716, "b": 11.276, "c": 8.885, "beta": 106.77}, "sites": [["Rb", "4e", 0.0083, 0.2364, 0.3786], ["Hg", "4e", 0.411, 0.7488, 0.4779], ["Sb", "4e", 0.4367, 0.0014, 0.2334], ["Se", "4e", 0.2241, 0.5504, 0.4558], ["Se", "4e", 0.2233, 0.5519, 0.9044], ["Se", "4e", 0.3647, 0.2295, 0.2165]], "relaxed_in": "r²SCAN+rVV10", "starting_structure": "a measured one from the Crystallography Open Database"}, "values": {"r²SCAN_gap_without_the_coupling_eV": 1.34, "r²SCAN_gap_with_the_coupling_eV": 1.34, "valence_top_at": "near k = (0.13, 0, −0.46)", "conduction_bottom_at": "Γ", "valence_spin_splitting_meV": 0, "valence_spin_splitting_coefficient_α_eV_Å": 0, "conduction_spin_splitting_meV": 0, "conduction_spin_splitting_coefficient_α_eV_Å": 0}, "measured": ["Measured: band gap 1.7 eV (powder, diffuse reflectance).", "Measured: optical gap 1.7 eV (roughly, at an unstated temperature, by diffuse reflectance)."], "ground_state": {"method": "r²SCAN+rVV10", "program": "dft", "energy_above_hull_meV_per_atom": 0, "magnetic_order": "none"}, "notes_on_the_results": {"notes": ["Without the coupling, neither edge is a threefold level that lies clear of the other bands, so no split-off energy is given."]}, "run_times": {"this_property": ["r²SCAN single point (24 atoms, 12 k-points): 25 s on 4 vCPUs (AMD EPYC).", "r²SCAN single point (24 atoms, 60 k-points): 18 s on 16 vCPUs (AMD EPYC).", "r²SCAN single point with band energies, 3 runs (24 atoms, 12 k-points): from 15 s (bands at 21 k-points) to 35 s (bands at 62 k-points) on 16 vCPUs (AMD EPYC), summing to 70 s.", "r²SCAN+SOC single point with band energies (24 atoms, 12 k-points, with a search for the band edges over many further k-points): 32 s on 16 vCPUs (AMD EPYC).", "Together these used 34 vCPU-minutes."]}}